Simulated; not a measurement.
{"formula": "Ba4Zr3O10", "space_group": "I4/mmm", "property": "vacancy", "of": {"defect": "O vacancy", "site": ["O", "4e", 0, 0, 0.2089], "charge": 0}, "method": {"name": "r²SCAN supercell, relaxed in a fixed cell", "program": "dft", "known_error": "In 25 pure metals the vacancy's energy was 0.3 eV from the measured one on average and up to 1.1 eV off, and O's in twelve oxides 0.8 eV and up to 1.9; no alloy or metallic compound was checked, and of magnetic compounds only two oxides, whose O vacancies were 0.3 and 0.9 eV too high."}, "notes": ["It is in a supercell of 136 atoms that repeats every 11.9 Å.", "In the compound the chemical potential of O is at most its element's, and wherever it is lower, the vacancy costs less by as much.", "Only the neutral defect was calculated, though in a crystal with a gap a charged one may cost less.", "An element's sites are numbered in the order in which the structure lists them.", "The remaining notes are on the crystal's structure and ground state.", "The gap in r²SCAN is typically 20 to 30% too narrow, by our tests."], "structure": {"cell": {"a": 4.204, "c": 30.258}, "sites": [["Ba", "4e", 0, 0, 0.2963], ["Ba", "4e", 0, 0, 0.4311], ["Zr", "2a", 0, 0, 0], ["Zr", "4e", 0, 0, 0.1399], ["O", "4c", 0, 0.5, 0], ["O", "4e", 0, 0, 0.0695], ["O", "4e", 0, 0, 0.2089], ["O", "8g", 0, 0.5, 0.139]], "relaxed_in": "r²SCAN", "starting_structure": "a calculated one from the Alexandria database"}, "values": {"formation_energy_with_its_atom_put_in_its_element_eV": 6.66, "the_same_with_no_atom_moved_eV": 6.8, "element_as": "O₂ molecules", "change_of_net_moment_muB": 0.0}, "ground_state": {"method": "r²SCAN", "program": "dft", "energy_above_hull_meV_per_atom": 0, "magnetic_order": "none"}, "notes_on_the_results": {"notes": ["Of the sites that DFT relaxed, the cheapest is O3.", "Relaxing moves the nearest atom, Zr, by 0.08 Å outwards.", "The crystal's gap in r²SCAN is 3.72 eV, and the vacancy leaves 2.0 electrons in it, about 3.4 eV above the valence band. In so small a cell, the vacancy's energy can lie 0.5 eV from a lone one's.", "A learned potential (PET-OMat) gave DFT its first guesses, and found no other low minimum by pushing the atoms around this vacancy. Also relaxed: O4, 0.30 eV higher (its largest move is O's 0.05 Å and its highest filled level lies about 3.1 eV above the valence band); O2, 0.33 eV higher (its largest move is O's 0.03 Å and its highest filled level lies about 3.4 eV above the valence band); O1, 0.35 eV higher (its largest move is O's 0.04 Å and its highest filled level lies about 3.3 eV above the valence band)."]}, "run_times": {"this_property": ["The learned potential PET-OMat, relaxations of a supercell with a vacancy (135 atoms, 4 defect positions): 68 s on 16 vCPUs (Intel Xeon).", "r²SCAN relaxation in a fixed cell, 5 runs (6 k-points): from 97 s (136 atoms, 6 steps) to 3.3 min (135 atoms, 10 steps) on 16 vCPUs (AMD EPYC), summing to 11 min.", "r²SCAN single point, 13 runs (135 atoms): from 52 s (6 k-points) to 2.5 min (6 k-points, spin-polarised) on 16 vCPUs (AMD EPYC), summing to 20 min.", "r²SCAN single point, 2 runs (17 atoms): 13 s (48 k-points) and 15 s (72 k-points) on 4 vCPUs (AMD EPYC).", "Together these used 8.6 vCPU-hours.", "Its runs, timed or not, include those on the perfect crystal, but not any shared ones behind its element's energy."]}}